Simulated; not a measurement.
{"material": "amorphous Al₃₉Hf₃₇Zr₂₄ oxide", "nominal_atomic_percent": {"Al": 13.9, "Hf": 13.19, "O": 64.35, "Zr": 8.56}, "how_its_cells_were_made": "The learned potential PET-MAD-S 1.6 cooled 6 melts of about 100 atoms (starting temperature 4200 to 4500 K) at 92 to 98 K/ps, with its pressure corrected to DFT's, to 45% of their starting temperature, and then to 300 K in a few ps. VASP, in r²SCAN+rVV10 without spin, then relaxed each glass's atoms and volume at 0 K. Springs kept the hot anions from pairing. So fast a quench leaves more disorder than a real glass has, and the composition may really crystallise or unmix.", "cells": 6, "density": {"method": "The volume that VASP's r²SCAN+rVV10 gave after the learned potential's quench.", "known_error": "It was 4% from the measured density (root mean square) in 45 oxide glasses and dense films.", "g_per_cm3": 6.43}, "thermal_conductivity": {"method": "Calculated by the harmonic theory of Allen and Feldman, in r²SCAN+rVV10 without spin, by our plane-wave PAW DFT code. That relaxed each cell's atoms again at its volume, to 0.003 eV/Å, and found its force constants by perturbation theory, at 500 eV and Γ. They were interpolated to 4×4×4 wavevectors, with the long-ranged forces of the Born charges. A mode's diffusivity sums its couplings to the others by the heat flux, and we gave that sum's delta function a Gaussian's standard deviation of 1.2 to 1.3 meV, which is four spacings of the lower half of the modes. The modes have Bose–Einstein statistics, and the structure is frozen at every temperature. Anharmonicity, the long free paths of sound waves, any electrons' heat and a film's interfaces are left out.", "known_error": "It usually reads low, and it failed its check on films. For about 55 bulk oxide glasses at room temperature, it gave a median 0.8 of the measured value, and 0.65 to 1.1 for eight in ten. About a quarter of those were measured as diffusivities, which we multiplied by our own heat capacities. For 19 oxide and nitride films the median was 0.8 too, but that range was 0.5 to 1.6, and it predicted the changes between one laboratory's films no better than assuming none. In–Zn and In–Ga–Zn oxides read 0.45 to 0.75, and no oxide of Hf or Zr could be checked. Other temperatures are nearly unchecked, and the cold values can be much lower still, as Si₃N₄'s was at 100 K.", "numerical_tests": "In tests on three to fourteen oxide cells each, other k-points, a higher cutoff or HSE06 moved the value at 300 K by under 2%. Twice the atoms moved Al₂O₃'s by 2%, and SiO₂'s by −1 ± 8%. VASP's force constants, with our own sum, agreed within 3% in two cells.", "at_300_k_w_per_m_k": 0.923, "its_standard_error_over_the_cells": 0.03, "by_cell_at_300_k_w_per_m_k": {"1": 0.913, "2": 0.998, "3": 0.966, "4": 0.876, "5": 0.831, "6": 0.951}, "thermal_diffusivity_at_300_k_mm2_per_s": 0.363, "by_temperature_w_per_m_k": {"100 K": 0.401, "150 K": 0.588, "200 K": 0.734, "250 K": 0.843, "300 K": 0.923, "400 K": 1.02, "500 K": 1.08, "600 K": 1.12}}, "minimum_thermal_conductivity": {"method": "Cahill and Pohl's formula, for comparison, with the speeds of sound from Voigt's averages of VASP's r²SCAN+rVV10 elastic constants. For those a learned potential proposed how the ions follow a strain.", "known_error": "For about 75 oxides and nitrides, the value at 300 K was a median 1.0 times the measured one, and 0.7 to 1.6 for eight in ten. Such cells' Young's moduli average about a fifth under the measured ones, so the speeds are probably a tenth low.", "longitudinal_and_transverse_speeds_km_per_s": [5.78, 3.02], "at_300_k_w_per_m_k": 1.1, "at_high_temperature_w_per_m_k": 1.3}, "thermodynamics": {"method": "Our harmonic sums over the same r²SCAN+rVV10 modes of our DFT code, at constant volume.", "known_error": "They weren't checked against measurements. They leave out anharmonicity, expansion, the glass transition and the configurational entropy.", "heat_capacity_j_per_g_k": {"100 K": 0.144, "150 K": 0.229, "200 K": 0.3, "250 K": 0.354, "300 K": 0.395, "400 K": 0.449, "500 K": 0.48, "600 K": 0.5}, "vibrational_entropy_at_300_k_j_per_k_and_mole_of_atoms": 17.4, "zero_point_energy_mev_per_atom": 75.8}, "vibrations": {"method": "Our sums over the same harmonic r²SCAN+rVV10 modes and Allen–Feldman diffusivities of our DFT code, with the cells pooled. A participation ratio is 1 where all atoms share a mode's energy equally.", "known_error": "They weren't checked against measurements. In four cells of various glasses, VASP's wavenumbers agreed within about 5 cm⁻¹ (root mean square). So small a cell describes the lowest band poorly, and overstates a localised mode's participation ratio.", "columns": ["per cent of the modes", "their mean diffusivity in mm²/s", "per cent of the conductivity at 300 K", "their mean participation ratio at Γ", "per cent of the infrared intensity at Γ, by the Born charges of every cell"], "by_wavenumber_per_cm": {"0 to 100": [6.9, 0.61, 15.8, 0.18, 0.8], "100 to 200": [15.1, 0.395, 21.9, 0.28, 4.7], "200 to 300": [15.3, 0.36, 18.8, 0.4, 13.5], "300 to 400": [14.2, 0.336, 14.6, 0.41, 19.0], "400 to 500": [14.1, 0.319, 12.0, 0.38, 21.0], "500 to 600": [12.6, 0.297, 8.4, 0.35, 18.6], "600 to 700": [9.0, 0.284, 4.7, 0.31, 10.4], "700 to 800": [7.7, 0.249, 2.8, 0.23, 6.5], "800 to 900": [4.1, 0.191, 0.9, 0.11, 4.0], "900 to 1000": [0.9, 0.082, 0.1, 0.04, 1.2], "1000 to 1100": [0.1, 0.143, 0.0, 0.02, 0.2]}}, "dielectric_response": {"method": "Perturbation theory in r²SCAN+rVV10 by our DFT code, on a shifted 2×2×2 mesh, with the ions' part from the harmonic modes at Γ. One soft mode can dominate that part in a cell, so these are medians over every cell.", "known_error": "These weren't themselves checked against measurements. In 356 oxide cells both constants were a median 2% above those of a method in VASP, whose static constant erred by about 25% against measured oxides. That one was 1.6 to 1.8 times too high for five of nine films with much La or Zr, and only 0.4 to 0.6 of the four highest measured constants, those of Nb₂O₅, SrTa₂O₆, LaLuO₃ and a bismuth borate.", "electronic_dielectric_constant": 4.01, "static_dielectric_constant": 18.2, "mean_born_charges_e": {"Al": 3.02, "Hf": 4.88, "O": -2.31, "Zr": 4.93}}, "run_times": ["r²SCAN+rVV10 relaxation, perturbation theory with a field and Allen–Feldman sums in our DFT code, 6 runs (98 to 101 atoms): 542 to 647 s each on 16 vCPUs (AMD EPYC)."]}